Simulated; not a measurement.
{"formula": "SrAg3Co4O12", "space_group": "Im-3", "property": "magnetic ground state among collinear orders", "method": {"name": "r²SCAN+U (U = 2.3 eV on Co)", "program": "dft", "known_error": "On oxides and halides with a U in our tests, it told rightly whether a magnet has a net moment or is an antiferromagnet in 158 of 184, missed measured ordered moments by 0.3 μB on average, and gave an order to 10 of 11 that really have none. Its competing phases and elements may have used any of our builds. Put on one zero, their energies agreed within 0.13 meV per atom in nine of ten, but about one magnetic run in fifty ended in another state."}, "notes": ["The moments are spins alone, and a site's is that within a sphere whose radius is about 0.4 of its atom's shortest bond.", "The polarisation is averaged over about 0.1 eV."], "caution": "Some of these results are doubtful; see the notes after them.", "structure": {"cell": {"a": 7.423}, "sites": [["Ag", "6b", 0, 0.5, 0.5], ["Sr", "2a", 0, 0, 0], ["Co", "8c", 0.25, 0.25, 0.25], ["O", "24g", 0, 0.186, 0.3014]], "relaxed_in": "r²SCAN+U (U = 2.3 eV on Co)", "starting_structure": "a calculated one from the Open Quantum Materials Database"}, "values": {"magnetic_order": "ferromagnetic", "kind_of_order_is_decided_in_this_method": true, "net_moment_μB_per_formula_unit": 7.0, "magnetisation_T": 0.4, "site_moments_μB": {"Co": 1.87, "O": -0.08}, "spin_polarisation_at_fermi_level_percent": 100, "whole_band_gap_of_the_insulating_spin_eV": 1.5, "list_of_orders": [{"order": "parallel spins", "energy_meV_per_magnetic_atom": 0}, {"order": "spins opposed in 1/6 of the Co–Co pairs at 3.71 Å and 1/3 at 5.25 Å", "energy_meV_per_magnetic_atom": 55}, {"order": "spins opposed in 1/3 of the Co–Co pairs at 3.71 Å and half at 5.25 Å", "energy_meV_per_magnetic_atom": 106}, {"order": "spins opposed in 1/3 of the Co–Co pairs at 3.71 Å and 2/3 at 5.25 Å", "energy_meV_per_magnetic_atom": 107}, {"order": "spins opposed in all of the Co–Co pairs at 3.71 Å and none at 5.25 Å", "energy_meV_per_magnetic_atom": 358}]}, "ground_state": {"method": "r²SCAN+U", "program": "dft", "energy_above_hull_meV_per_atom": 71}, "notes_on_the_results": {"notes": ["By their coarse meshes of k-points, the list's energies can be several meV off.", "The pairs that O bridges at over 140° are Co–O–Co at 3.71 Å (144°).", "This is the lowest state found from 12 collinear starts. The list's distances and energies, per Co, are from rougher runs with fewer k-points, on the structure relaxed from parallel spins. With the two compared states relaxed and with the full k-points, the best other state of short period (spins opposed in 1/3 of the pairs at 3.71 Å and 2/3 at 5.25 Å) lies 104 meV per Co higher. An order that turns over less often, as with two layers up and two down, or unevenly, as with one spin in four, lies closer to parallel spins, at +55 meV per Co with the full k-points, but isn't counted as the best other state. The list leaves out further states, from +180 up.", "The Co ions lie on a symmetry axis and, by a rough count from the net moment, may have their d level partly filled, and no run started from a Jahn–Teller distortion that alternates from ion to ion. So r²SCAN+U could have missed a gap that needs such a distortion, or an order of the orbitals or charges.", "The electrons with a U may settle in several states, and this is the lowest that a search found in this cell.", "It is a half-metal, with its gap in the minority spin.", "The crystal comes out as a metal with its U, which suits insulators: a U favours moments, and an order of charges or orbitals that would open a gap can be missed."]}}